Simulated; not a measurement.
{"series": "H in the O vacancy → the vacancy + H on a nearby anion, in a cell of charge +1, at the vacancy that O183 leaves in a stack of HfO₂/SiO₂ on Si(001), and in stacks of the same bonding, by the high-κ layer's share of Zr", "what_changes": "the high-κ layer's share of Zr", "about": "These values are gathered from the members' own records, and the series may have further members that aren't given here. A pair of members is compared in the methods that have both. The methods disagree on it if two put it in opposite orders, each by more than any stated margin, and it's otherwise too close to tell if one is within that margin. Signs are counted likewise. A percentage is null where the mean size is within the margin. Agreement between methods doesn't show that they're right.", "quantities": [{"quantity": "the barrier from the start, in eV", "methods_and_checks": ["Plane-wave PAW DFT, with waves that fade out about a cutoff of 510 eV and end at 561, the one k-point (¼, ¼, ¼) and 0.01 eV of Gaussian smearing. A learned potential proposed each route, and r²SCAN and HSE06 each relaxed its ends and its elastic band, unless a member's note says otherwise. The other hybrids are single points on HSE06's path, and the other functionals on r²SCAN's. Each member has its own lowest route, so the partner atoms can differ, as well as what the series changes. A route has a start and an end. Each is this route's own local minimum, with the reactants or the products side by side, and their lowest form can lie well under it. Against 10 measured activation energies of H₂'s reaction with dangling bonds and of the H's loss, with zero-point terms, HSE06 was 0.35 eV off on average (16% of their size). That missed our marks, but beat predicting no change between like cases. The others' mean misses were: HISS 0.36 eV (17%), r²SCAN 0.39 eV (18%). At the Si and Ge of a channel, its barriers counted from H₂ in the gas were on average 0.33 eV too low (21%), and its energies to free an H atom 0.48 eV too high (18%). Some of the measured barriers count from H₂ dissolved in the oxide, which could move that first error by 0.1 eV (6%) either way. Those are all in Si, SiGe, SiC or SiO₂, and no other material's, passivant's or step's energy was checked."], "members": [{"member": "0%: a vacancy of O, with Si", "note": "In r²SCAN another route's end, with the products placed otherwise, lies 0.62 eV under this one's, so the barrier from there is that much higher.", "HSE06": 3.05, "HISS": 3.27, "r²SCAN": 3.13}, {"member": "48%: a vacancy of O, with Si", "HSE06": 3.01, "HISS": 3.23, "r²SCAN": 3.07}], "agreement": {"margin": 0.05, "all methods": {"on_each_member's_sign": {"agree": 2, "disagree": 0}, "on_each_pair's_order": {"agree": 0, "disagree": 0, "too_close_to_tell": 1}}, "HISS against HSE06": {"on_each_member's_sign": {"agree": 2, "disagree": 0}, "on_each_pair's_order": {"agree": 0, "disagree": 0, "too_close_to_tell": 1}, "mean_difference": 0.22, "mean_absolute_difference_as_percent_of_the_mean_size": 7.3, "mean_absolute_difference_in_changes_between_members_as_percent_of_their_mean_size": null}, "r²SCAN against HSE06": {"on_each_member's_sign": {"agree": 2, "disagree": 0}, "on_each_pair's_order": {"agree": 0, "disagree": 0, "too_close_to_tell": 1}, "mean_difference": 0.07, "mean_absolute_difference_as_percent_of_the_mean_size": 2.3, "mean_absolute_difference_in_changes_between_members_as_percent_of_their_mean_size": null}}}, {"quantity": "the reverse barrier, in eV", "methods_and_checks": ["Plane-wave PAW DFT, with waves that fade out about a cutoff of 510 eV and end at 561, the one k-point (¼, ¼, ¼) and 0.01 eV of Gaussian smearing. A learned potential proposed each route, and r²SCAN and HSE06 each relaxed its ends and its elastic band, unless a member's note says otherwise. The other hybrids are single points on HSE06's path, and the other functionals on r²SCAN's. Each member has its own lowest route, so the partner atoms can differ, as well as what the series changes. A route has a start and an end. Each is this route's own local minimum, with the reactants or the products side by side, and their lowest form can lie well under it. Against 10 measured activation energies of H₂'s reaction with dangling bonds and of the H's loss, with zero-point terms, HSE06 was 0.35 eV off on average (16% of their size). That missed our marks, but beat predicting no change between like cases. The others' mean misses were: HISS 0.36 eV (17%), r²SCAN 0.39 eV (18%). At the Si and Ge of a channel, its barriers counted from H₂ in the gas were on average 0.33 eV too low (21%), and its energies to free an H atom 0.48 eV too high (18%). Some of the measured barriers count from H₂ dissolved in the oxide, which could move that first error by 0.1 eV (6%) either way. Those are all in Si, SiGe, SiC or SiO₂, and no other material's, passivant's or step's energy was checked."], "members": [{"member": "0%: a vacancy of O, with Si", "note": "In r²SCAN another route's end, with the products placed otherwise, lies 0.62 eV under this one's, so the barrier from there is that much higher.", "HSE06": 0.46, "HISS": 0.55, "r²SCAN": 0.42}, {"member": "48%: a vacancy of O, with Si", "HSE06": 0.49, "HISS": 0.59, "r²SCAN": 0.45}], "agreement": {"margin": 0.05, "all methods": {"on_each_member's_sign": {"agree": 2, "disagree": 0}, "on_each_pair's_order": {"agree": 0, "disagree": 0, "too_close_to_tell": 1}}, "HISS against HSE06": {"on_each_member's_sign": {"agree": 2, "disagree": 0}, "on_each_pair's_order": {"agree": 0, "disagree": 0, "too_close_to_tell": 1}, "mean_difference": 0.095, "mean_absolute_difference_as_percent_of_the_mean_size": 20.0, "mean_absolute_difference_in_changes_between_members_as_percent_of_their_mean_size": null}, "r²SCAN against HSE06": {"on_each_member's_sign": {"agree": 2, "disagree": 0}, "on_each_pair's_order": {"agree": 0, "disagree": 0, "too_close_to_tell": 1}, "mean_difference": -0.04, "mean_absolute_difference_as_percent_of_the_mean_size": 8.4, "mean_absolute_difference_in_changes_between_members_as_percent_of_their_mean_size": null}}}, {"quantity": "the reaction energy, in eV", "methods_and_checks": ["Plane-wave PAW DFT, with waves that fade out about a cutoff of 510 eV and end at 561, the one k-point (¼, ¼, ¼) and 0.01 eV of Gaussian smearing. A learned potential proposed each route, and r²SCAN and HSE06 each relaxed its ends and its elastic band, unless a member's note says otherwise. The other hybrids are single points on HSE06's path, and the other functionals on r²SCAN's. Each member has its own lowest route, so the partner atoms can differ, as well as what the series changes. A route has a start and an end. Each is this route's own local minimum, with the reactants or the products side by side, and their lowest form can lie well under it. Against 10 measured activation energies of H₂'s reaction with dangling bonds and of the H's loss, with zero-point terms, HSE06 was 0.35 eV off on average (16% of their size). That missed our marks, but beat predicting no change between like cases. The others' mean misses were: HISS 0.36 eV (17%), r²SCAN 0.39 eV (18%). At the Si and Ge of a channel, its barriers counted from H₂ in the gas were on average 0.33 eV too low (21%), and its energies to free an H atom 0.48 eV too high (18%). Some of the measured barriers count from H₂ dissolved in the oxide, which could move that first error by 0.1 eV (6%) either way. Those are all in Si, SiGe, SiC or SiO₂, and no other material's, passivant's or step's energy was checked."], "members": [{"member": "0%: a vacancy of O, with Si", "note": "In r²SCAN another route's end, with the products placed otherwise, lies 0.62 eV under this one's, so the barrier from there is that much higher.", "HSE06": 2.59, "HISS": 2.72, "r²SCAN": 2.71}, {"member": "48%: a vacancy of O, with Si", "HSE06": 2.52, "HISS": 2.64, "r²SCAN": 2.62}], "agreement": {"margin": 0.05, "all methods": {"on_each_member's_sign": {"agree": 2, "disagree": 0}, "on_each_pair's_order": {"agree": 1, "disagree": 0}}, "HISS against HSE06": {"on_each_member's_sign": {"agree": 2, "disagree": 0}, "on_each_pair's_order": {"agree": 1, "disagree": 0}, "mean_difference": 0.125, "mean_absolute_difference_as_percent_of_the_mean_size": 4.9, "mean_absolute_difference_in_changes_between_members_as_percent_of_their_mean_size": 14.3}, "r²SCAN against HSE06": {"on_each_member's_sign": {"agree": 2, "disagree": 0}, "on_each_pair's_order": {"agree": 1, "disagree": 0}, "mean_difference": 0.11, "mean_absolute_difference_as_percent_of_the_mean_size": 4.3, "mean_absolute_difference_in_changes_between_members_as_percent_of_their_mean_size": 28.6}}}]}